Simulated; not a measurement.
{"formula": "AgNO3", "space_group": "R3m", "property": "band gap", "method": {"name": "HSE06, without phonons or spin–orbit coupling, but for the values that name the coupling", "program": "dft", "known_error": "In our tests on 80 compounds of Cu or Ag, HSE06 missed the measured gap by 0.35 eV on average, and was usually too narrow."}, "notes": ["Coordinates of k are in the reciprocal axes of the conventional cell.", "The remaining notes are on the crystal's structure and ground state.", "A real form can lie above another if it is made at high pressure or temperature. DFT can also misrank two forms, as r²SCAN puts rutile above anatase, and hcp Co above bcc."], "values": {"band_gap_eV": 3.49, "gap_type": "indirect", "valence_top_at": "zone-boundary point k = (0.5, 0, 0.5)", "conduction_bottom_at": "zone-boundary point k = (0, 0, 1.5)", "least_direct_gap_eV": 4.16, "least_direct_gap_at": "zone-boundary point k = (0, 0, 1.5)", "band_gap_with_spin_orbit_eV": 3.46}, "structure": {"cell": {"a": 5.087, "c": 8.172}, "sites": [["Ag", "3a", 0, 0, 0], ["N", "3a", 0, 0, 0.4203], ["O", "9b", 0.1423, 0.8577, 0.4179]], "relaxed_in": "r²SCAN", "starting_structure": "a calculated one from the Materials Project"}, "ground_state": {"method": "r²SCAN", "program": "dft", "energy_above_hull_meV_per_atom": 24, "band_gap_eV": 2.08, "magnetic_order": "none"}, "notes_on_the_results": {"notes": ["The gap with spin–orbit coupling is HSE06's, less the 0.03 eV that the coupling takes from the gap in r²SCAN on this structure.", "The remaining notes are on the crystal's structure and ground state.", "The crystal lies 24 meV per atom above another structure of this formula, one from the Materials Project in space group Pbca."]}, "run_times": {"this_property": ["HSE06 single point with band energies (5 atoms, 175 k-points, bands at 4 k-points): 13 s on 16 vCPUs (AMD EPYC).", "r²SCAN+SOC single point with band energies (5 atoms, 175 k-points, with a search for the band edges over many further k-points): 35 s on 4 vCPUs (AMD EPYC).", "Together these used 5.8 vCPU-minutes.", "Of these, the runs added for a study of the band edges with spin–orbit coupling (methods run: r²SCAN+SOC) used 2.3 vCPU-minutes.", "A calculation may also rest on runs that weren't added for it."]}}